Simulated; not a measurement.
{"formula": "KTcCl5", "space_group": "P-1", "property": "Bader charges", "method": {"name": "r²SCAN+rVV10, with Bader's analysis of the density", "program": "our DFT code", "known_error": "In our tests on over 100 crystals, our DFT code's and VASP's mean charges of an element differed by 0.01 e in the median, and by about 0.3 e at most, in perchlorates, where our DFT code's match a calculation with all the electrons."}, "notes": ["A Bader charge is not an oxidation state: in a salt it's usually smaller, and in an alloy it also counts how the atoms share the space.", "Our own script averages the atoms' charges, and gives any maximum of the density on a bond between two like atoms of a non-metal or metalloid to those atoms.", "The remaining notes are on the crystal's structure and ground state.", "Without a U, the gap in r²SCAN+rVV10 of a compound with moments on an open d shell can be several times too narrow.", "r²SCAN+rVV10 can choose the wrong magnetic order, or give one to a crystal that really has none."], "structure": {"cell": {"a": 6.548, "b": 6.887, "c": 8.872, "alpha": 77.15, "beta": 69.12, "gamma": 72.16}, "sites": [["K", "2i", 0.1534, 0.5388, 0.7263], ["Tc", "1a", 0, 0, 0], ["Tc", "1f", 0.5, 0, 0.5], ["Cl", "2i", 0.1322, 0.0381, 0.7044], ["Cl", "2i", 0.2429, 0.176, 0.014], ["Cl", "2i", 0.2598, 0.6857, 0.0228], ["Cl", "2i", 0.3368, 0.3076, 0.3639], ["Cl", "2i", 0.3785, 0.8088, 0.3779]], "relaxed_in": "r²SCAN+rVV10", "starting_structure": "a calculated one from the Alexandria database"}, "values": {"mean_charges_e": {"K": 0.88, "Tc": 1.7, "Cl": -0.52}, "mean_basin_volumes_Å3": {"K": 21.2, "Tc": 12.5, "Cl": 28.6}}, "ground_state": {"method": "r²SCAN+rVV10", "program": "our DFT code", "energy_above_hull_meV_per_atom": 51, "magnetic_order": "antiferromagnetic"}, "notes_on_the_results": {"notes": ["The remaining notes are on the crystal's structure and ground state.", "The crystal's relaxation began in space group C2/c with 14 atoms in the primitive cell, and didn't keep that symmetry."]}, "run_times": {"this_property": ["Our DFT code, r²SCAN+rVV10 single point with Bader charges (28 atoms, 60 k-points, spin-polarised): 51 s on 16 vCPUs (Intel Xeon)."]}}